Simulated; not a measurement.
{"formula": "V2CoNiIr2Al2", "space_group": "P-4m2", "property": "Mössbauer parameters", "of": {"nucleus": "193Ir"}, "method": {"name": "r²SCAN", "program": "dft", "known_error": "These runs use the DFT code's usual PAW data, as the ground state did."}, "notes": ["The hyperfine field rests on the calculated magnetic order, leaves out its orbital and dipolar parts, which can be as large, and isn't given as a value. It has hardly been tested at this nucleus, and may be several times off.", "Spin–orbit coupling is left out, which can move the gradients at and beside Ir. In our tests it moved some heavy elements' by next to nothing, and Bi's in Bi₂Se₃ by over half.", "The gradients are those of the magnetic state, whose order, uneven filling of the orbitals or slight distortion can give a site a gradient or an asymmetry that the structure's symmetry forbids.", "The remaining notes are on the crystal's structure and ground state.", "r²SCAN puts the magnetic metals Cr, Fe and Co too low in energy beside many of their compounds, so one that has been made can seem unstable, most of all where that element is among its competing phases.", "r²SCAN can give a metal moments that are too large, or that the real one lacks, and can choose the wrong order."], "structure": {"cell": {"a": 4.142, "c": 6.044}, "sites": [["V", "2g", 0, 0.5, 0.2455], ["Co", "1a", 0, 0, 0], ["Ni", "1c", 0.5, 0.5, 0.5], ["Ir", "1b", 0.5, 0.5, 0], ["Ir", "1d", 0, 0, 0.5], ["Al", "2g", 0, 0.5, 0.7499]], "relaxed_in": "r²SCAN", "starting_structure": "a calculated one from the Open Quantum Materials Database"}, "values": {"sites": {"Ir1": {"isomer_shift_mm_per_s": 1.41, "quadrupole_splitting_mm_per_s": 1.09, "Vzz_1e21_V_per_m2": 7.08, "asymmetry": 0, "Vzz_axis": "along c", "contact_hyperfine_field_T": null}, "Ir2": {"isomer_shift_mm_per_s": 1.17, "quadrupole_splitting_mm_per_s": -0.85, "Vzz_1e21_V_per_m2": -5.54, "asymmetry": 0, "Vzz_axis": "along c", "contact_hyperfine_field_T": null}}, "mean_isomer_shift_mm_per_s": 1.29}, "ground_state": {"method": "r²SCAN", "program": "dft", "energy_above_hull_meV_per_atom": 19, "magnetic_order": "ferromagnetic"}, "notes_on_the_results": {"notes": ["The parameters are for atoms at rest. Velocities are for the γ ray of 73 keV. The splitting has the sign of eQVzz, for the ground level's tabulated quadrupole moment Q of +751 mb (Stone, IAEA, INDC(NDS)-0833, 2021). A site's number counts its element's sites in the structure's order.", "At Ir1 the calculation gives a contact hyperfine field of +18.0 T, counted as positive along the crystal's net spin moment.", "At Ir2 the calculation gives a contact hyperfine field of +55.2 T, counted as positive along the crystal's net spin moment.", "By Löwdin's projections in the DFT code, Ir1's d orbitals hold 8.05 electrons, and dxy + dx²−y² − (dxz + dyz)/2 − dz² is −0.03, with z along the axis of Vzz; Ir2's d orbitals hold 8.08 electrons, and dxy + dx²−y² − (dxz + dyz)/2 − dz² is +0.01, with z along the axis of Vzz. These counts move charge from anions to cations, so they compare only between sites with like neighbours, and to about 0.03 electron. A positive imbalance makes Vzz more positive, but uneven p orbitals, which aren't counted, often outweigh it.", "The isomer shift is against Ir metal, from the density at the nucleus by a straight line that is fitted to the measured shifts of 7 sites. So few sites make the known error itself unsure, and five of them are complex ions, which we calculated in salts of our own choice."]}, "run_times": {"this_property": ["r²SCAN single point with electric field gradients (8 atoms, 3,872 k-points, spin-polarised): 2.5 min on 16 vCPUs (Intel Xeon).", "r²SCAN single point with electric field gradients on a coarser k-mesh as a check (8 atoms, 1,694 k-points, spin-polarised): 2.9 min on 4 vCPUs (Intel Xeon).", "r²SCAN single point (8 atoms, 864 k-points, spin-polarised): 2.0 min on 4 vCPUs (AMD EPYC).", "Together these used 60 vCPU-minutes."]}}